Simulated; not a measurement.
{"formula": "Ca2NiTa2O8", "space_group": "C2/c", "property": "magnetic ground state among collinear orders", "method": {"name": "r²SCAN+U (U = 2.4 eV on Ni)", "program": "dft", "known_error": "On oxides and halides with a U in our tests, it told rightly whether a magnet has a net moment or is an antiferromagnet in 158 of 184, missed measured ordered moments by 0.3 μB on average, and gave an order to 10 of 11 that really have none. Its competing phases and elements may have used any of our builds. Put on one zero, their energies agreed within 0.13 meV per atom in nine of ten, but about one magnetic run in fifty ended in another state."}, "notes": ["The moments are spins alone, and a site's is that within a sphere whose radius is about 0.4 of its atom's shortest bond.", "A label such as O1 counts that element's sites, in the structure's order.", "The values with spin–orbit coupling rest on a further run, with no atom moved and the spins started along c. All the others leave it out.", "In our tests on oxides of divalent Mn or Ni, the gap in r²SCAN with a U was mostly too narrow, by up to 1.8 eV."], "caution": "Some of these results are doubtful; see the notes after them.", "structure": {"cell": {"a": 18.659, "b": 6.214, "c": 5.414, "beta": 91.31}, "sites": [["Ca", "8f", 0.2072, 0.1857, 0.2439], ["Ni", "4e", 0, 0.1321, 0.25], ["Ta", "8f", 0.1096, 0.347, 0.7592], ["O", "8f", 0.056, 0.1413, 0.5856], ["O", "8f", 0.068, 0.3712, 0.0966], ["O", "8f", 0.1804, 0.4443, 0.5078], ["O", "8f", 0.1837, 0.1488, 0.8433]], "relaxed_in": "r²SCAN+U (U = 2.4 eV on Ni)", "starting_structure": "a calculated one from the Materials Project"}, "values": {"magnetic_order": "ferromagnetic", "kind_of_order_is_decided_in_this_method": false, "net_moment_μB_per_formula_unit": 2.0, "magnetisation_T": 0.15, "site_moments_μB": {"Ni": 1.73, "O1": 0.05}, "with_spin_orbit": {"sizes_of_spin_moments_μB": {"Ni": 1.73}, "net_spin_moment_μB_per_formula_unit": 2.0}, "without_it_on_the_same_k_points": {"sizes_of_spin_moments_μB": {"Ni": 1.73}, "net_spin_moment_μB_per_formula_unit": 2.0}, "list_of_orders": [{"order": "spins opposed in none of the Ni–Ni pairs at 3.17 Å, all at 5.31 Å, all at 6.21 Å and half at 9.77 Å", "energy_meV_per_magnetic_atom": -0.1}, {"order": "spins opposed in none of the Ni–Ni pairs at 3.17 Å, none at 5.31 Å, none at 6.21 Å and all at 9.77 Å", "energy_meV_per_magnetic_atom": 0.0}, {"order": "parallel spins", "energy_meV_per_magnetic_atom": 0}, {"order": "spins opposed in half of the Ni–Ni pairs at 3.17 Å, half at 5.31 Å, all at 6.21 Å and all at 9.77 Å", "energy_meV_per_magnetic_atom": 1.0}, {"order": "spins opposed in all of the Ni–Ni pairs at 3.17 Å, all at 5.31 Å, none at 6.21 Å and all at 9.77 Å", "energy_meV_per_magnetic_atom": 2.2}]}, "ground_state": {"method": "r²SCAN+U", "program": "dft", "energy_above_hull_meV_per_atom": 123}, "notes_on_the_results": {"notes": ["By their coarse meshes of k-points, the list's energies can be several meV off.", "The magnetic order is undecided, since the lowest states are too close to rank with confidence. One of them has opposed spins and no net moment, and the values are for another.", "No state is clearly lower than this one, of those found from 11 collinear starts. The list's distances and energies, per Ni, are from rougher runs with fewer k-points, on the structure relaxed from parallel spins. With the full k-points, and relaxed only where that promised a gain, the best other state lies 0.1 meV per Ni lower. That is so slight that parallel spins are shown by convention. The gap depends on the order: in r²SCAN+U and on the same k-points, another state, with opposed spins and no net moment, has a gap that is 0.14 eV wider. In the rougher runs, an opposed order at +2.2 meV per Ni has a gap in r²SCAN+U that is 0.25 eV wider than parallel spins'. The list leaves out further states, from +1.0 up."]}}